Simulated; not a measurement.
{"material": "amorphous TeO₂", "defect": "interstitial H", "method": "These results are calculated by density functional theory, in the hybrid HSE06 unless a key names another functional. The film is modelled by 6 periodic cells, with no surface, which were chosen from 8 for a low energy and a wide gap. First the learned potential PET-MAD-S 1.6 quenched them from the melt at about 50 K/ps, with springs to keep hot anions from pairing. r²SCAN then aged each by keeping whichever of over 100 local disturbances lowered it, and r²SCAN+rVV10 relaxed it to zero stress. Plain r²SCAN then relaxed its atoms once more. Each site is a random hollow of a cell. The film only relaxes about the defect, and isn't melted or annealed with it, so an impurity that was there during growth may be bonded otherwise. The search can move the defect by a bond or more, and to another place at each charge. Our plane-wave PAW DFT code relaxed each charge at fixed volume and spin, first in r²SCAN (500 eV) from distorted starts and from the neighbouring charges' structures, and then in HSE06 (450 eV) from the best of those, at Γ. Spin–orbit coupling and zero-point motion are left out. Charged cells have Kumagai and Oba's correction, and vertical levels that of Gake et al., both in our own code, with the film's dielectric constants from perturbation theory in r²SCAN, at Γ in one to three of its cells.", "known_error": "In our tests, mostly on vacancies, H and main-group guests in oxides and nitrides, a site's thermodynamic level in HSE06 moved by 0.05 eV in VASP at the same structures (root mean square), by 0.2 in a cell four times as large, and by 0.2 with 60% more starts, which moved a mean of six sites by 0.1. Most hardly moved, and a few by 1 eV or more. Those starts moved HSE06's vertical levels by 0.4 eV, and formation energies in both HSE06 and r²SCAN by 0.2, apart from two sites in Si₃N₄. Where we compared them, HSE06's gaps of such cells lay from about 1.5 eV under measured ones (SiO₂ and AlN) to about 1 over (Nb₂O₅), so whether a level near an edge is in a real film's gap isn't settled.", "check_against_measurements": "In HSE06, eleven vertical levels in amorphous oxides were 0.9 eV from measured absorption, photoemission and detrapping energies (root mean square), which misses our bar of 0.6, though an absorption also has the attraction that these leave out. The error in a change was 1.2 eV, against 2.1 for predicting none. HSE06's thermodynamic levels in two silicate glasses failed against redox potentials in melts: under 80% of pairs were in order, and changes were worse than predicting none. A melt compensates each charge and these cells don't, and the errors follow the defect's charge, by about 1 eV for each unit.", "definitions": "A level is the Fermi level at which two relaxed charges are equal in energy, whatever barrier lies between them. A vertical level keeps the atoms of its first charge, and has no attraction between electron and hole. Each method's edges are its own highest filled and lowest empty levels of the same cell with nothing added. They can be tail states, and they and the film's own traps can lie on the miscoordinated atoms that a fast quench leaves. U is the level at which a charge gains an electron less that at which it loses one. It is given only at sites where every carrier is on or beside the defect, so its mean needn't be the difference of the mean levels. A carrier counts as spread if under about half of it lies in a sphere of 15 atoms' volume. So small a cell can't hold a shallow, hydrogen-like state. A state with no unpaired electron is spin-restricted. Each method has its own state of each charge, which is the lowest that it found, except that one with a spread carrier has to be 0.7 eV lower to count, and one with a carrier trapped elsewhere 0.5 eV. Charges that weren't tried can be lower, as the film itself can trap further carriers. A bond is any contact within 0.45 Å of the covalent radii's sum that no third atom bridges at over 80°. Formation energies have the Fermi level at the method's own valence edge, and exchange atoms with H₂ molecules. They leave out what the glass itself gained, where undoing the defect shows a gain. An atom's spin or share is that in its Voronoi cell.", "charges_tried": ["+1", "0", "−1"], "site": "1 of 6", "place_angstrom": [4.78, 5.02, 1.83], "the_host_cells_atoms_by_number_of_bonds_in_r2scan": {"O": {"1": 5, "2": 60, "3": 3}, "Te": {"3": 7, "4": 22, "5": 5}}, "structure_before_relaxing_made_from_the_r2scan_host": {"lattice_angstrom": [[11.894, 0.206, -0.217], [0.2, 11.79, -0.19], [-0.205, -0.193, 11.288]], "positions_angstrom": {"O1": [2.21, 4.46, 8.85], "O2": [6.53, 3.97, 1.9], "O3": [2.12, 2.69, 11.15], "O4": [11.1, 4.99, 8.81], "O5": [1.44, 1.17, 5.72], "O6": [6.13, 6.05, 4.78], "O7": [7.76, 10.68, 8.8], "O8": [3.47, 2.15, 4.01], "O9": [0.58, 11.64, 7.72], "O10": [4.04, 11.65, 2.13], "O11": [8.65, 6.11, 3.17], "O12": [6.96, 3.27, 10.67], "O13": [4.02, 6.39, 2.99], "O14": [11.91, 0.46, 3.12], "O15": [9.44, 11.64, 6.74], "O16": [11.29, 5.14, 3.7], "O17": [0.77, 2.65, 7.85], "O18": [10.37, 1.85, 8.34], "O19": [0.16, 1.11, 0.31], "O20": [1.53, 3.84, 5.08], "O21": [10.09, 8.66, 6.51], "O22": [5.46, 8.02, -0.39], "O23": [8.98, 9.39, 4.26], "O24": [7.73, 1.47, 8.66], "O25": [0.63, 7.56, 5.93], "O26": [10.71, 2.7, 3.74], "O27": [9.39, 2.39, 10.83], "O28": [6.33, 3.64, 8.11], "O29": [0.35, 8.3, 0.06], "O30": [11.64, 10.17, 4.73], "O31": [12.02, 7.44, 8.4], "O32": [8.0, 5.2, 6.69], "O33": [4.45, 2.4, 1.49], "O34": [3.13, 10.97, 8.52], "O35": [6.31, 9.31, 4.56], "O36": [0.74, 5.66, 11.02], "O37": [1.7, 5.24, 2.71], "O38": [11.4, 3.94, 1.26], "O39": [2.45, 9.65, 5.96], "O40": [6.12, 10.71, 0.48], "O41": [1.03, 10.29, 10.0], "O42": [5.08, 10.09, 6.92], "O43": [4.25, 8.02, 4.93], "O44": [8.81, 5.07, 0.49], "O45": [7.54, 7.85, 6.52], "O46": [4.6, 9.09, 2.47], "O47": [10.01, 6.34, 5.62], "O48": [10.79, 3.91, 6.27], "O49": [5.95, 3.59, 5.44], "O50": [4.11, 0.69, 6.38], "O51": [7.52, 6.53, 9.45], "O52": [8.77, 10.65, 0.3], "O53": [3.41, 1.8, 8.74], "O54": [6.19, 1.81, 3.61], "O55": [4.81, 6.1, 9.04], "O56": [1.64, 10.48, 1.33], "O57": [2.61, 7.63, 10.27], "O58": [3.59, 5.32, 0.14], "O59": [3.02, 0.16, 11.17], "O60": [1.59, 7.94, 3.24], "O61": [7.55, 11.6, 4.53], "O62": [8.55, 2.24, 5.02], "O63": [9.66, 8.86, 9.7], "O64": [9.25, 0.77, 2.26], "O65": [7.17, 1.32, 0.73], "O66": [2.77, 7.43, 7.61], "O67": [7.71, 7.5, 0.85], "O68": [11.44, 9.77, 2.12], "Te69": [6.1, 5.13, 6.54], "Te70": [9.26, 6.58, 1.53], "Te71": [10.16, 0.87, 3.9], "Te72": [7.91, 9.32, 10.11], "Te73": [1.35, 8.66, 7.29], "Te74": [10.76, 8.46, 4.71], "Te75": [4.12, 7.83, 9.1], "Te76": [2.84, 1.34, 1.45], "Te77": [12.37, 4.76, 7.45], "Te78": [7.64, 11.56, 1.57], "Te79": [4.21, 9.98, 5.25], "Te80": [1.49, 0.18, 9.62], "Te81": [2.44, 6.72, 0.54], "Te82": [5.63, 7.49, 3.6], "Te83": [6.3, 6.21, 10.78], "Te84": [2.8, 2.44, 5.76], "Te85": [0.64, 3.61, 3.24], "Te86": [5.13, 3.34, 3.06], "Te87": [1.01, 10.26, 3.34], "Te88": [6.88, 1.57, 5.43], "Te89": [11.19, 6.9, 9.94], "Te90": [11.53, 1.53, 6.77], "Te91": [3.37, 3.54, 10.01], "Te92": [9.76, 4.54, 4.77], "Te93": [4.47, 0.24, 8.17], "Te94": [7.79, 9.93, 5.64], "Te95": [7.96, 3.34, 9.02], "Te96": [9.04, 7.0, 7.18], "Te97": [11.92, 10.37, 0.14], "Te98": [2.41, 6.52, 4.06], "Te99": [9.42, 11.98, 8.54], "Te100": [8.15, 3.11, 1.05], "Te101": [4.36, 10.14, 0.96], "Te102": [11.28, 2.83, 10.88], "H103": [4.78, 5.02, 1.83]}}, "gap_in_hse06_ev": 4.0, "gap_in_r2scan_ev": 3.18, "levels": [{"charges": "+1/0", "above_valence_edge_in_hse06_ev": 3.34, "below_conduction_edge_in_hse06_ev": 0.66, "above_valence_edge_in_r2scan_ev": 2.77, "notes_on_hse06": ["Here the spin changes on the atoms beside the H, and hardly on the H itself."]}, {"charges": "0/−1", "above_valence_edge_in_hse06_ev": 1.56, "below_conduction_edge_in_hse06_ev": 2.45, "above_valence_edge_in_r2scan_ev": 1.18, "notes_on_hse06": ["Here the spin changes on the atoms beside the H, and hardly on the H itself."]}, {"charges": "+1/−1", "above_valence_edge_in_hse06_ev": 2.45, "below_conduction_edge_in_hse06_ev": 1.55, "above_valence_edge_in_r2scan_ev": 1.98}], "vertical_levels": [{"from_charge": "0", "to_charge": "+1", "above_valence_edge_in_hse06_ev": 2.1, "below_conduction_edge_in_hse06_ev": 1.91}], "u_by_charge_in_hse06_ev": {"0": -1.79}, "states_in_hse06": [{"charge": "+1", "unpaired_electrons": 0, "carriers": "on or beside the defect", "lowest_of_the_charges_tried_at_fermi_levels": "below 2.45 eV", "formation_energy_in_hse06_ev": -2.49, "formation_energy_in_r2scan_ev": -1.95, "correction_included_in_hse06_ev": 0.07, "bonds_of_the_added_H": "O at 0.97 Å", "unpaired_electrons_tried_in_either_method": [0], "starts": {"HSE06": 1, "r²SCAN": 19}, "largest_force_ev_per_angstrom": 0.031, "relaxed_positions_of_atoms_that_moved_over_0.15_angstrom": {"O58": [3.62, 5.69, 0.36], "Te81": [2.27, 7.09, 0.55], "Te91": [3.39, 3.4, 9.88], "H103": [3.91, 5.56, 1.28]}}, {"charge": "0", "unpaired_electrons": 1, "carriers": "on or beside the defect", "formation_energy_in_hse06_ev": 0.85, "formation_energy_in_r2scan_ev": 0.82, "bonds_of_the_added_H": "O at 0.97 Å", "atoms_with_most_spin": [{"atom": "Te81", "spin": 0.48, "from_the_added_atom_angstrom": 2.4, "bonds": "O at 1.99, O at 2.02, O at 2.04, O at 2.32 Å"}], "other_minima": [{"uncorrected_energy_over_this_in_hse06_ev": -0.24, "unpaired_electrons": 1, "carriers": "some trapped elsewhere in the film"}], "unpaired_electrons_tried_in_either_method": [1], "starts": {"HSE06": 2, "r²SCAN": 25}, "largest_force_ev_per_angstrom": 0.041, "relaxed_positions_of_atoms_that_moved_over_0.15_angstrom": {"O1": [2.3, 4.41, 8.6], "O3": [2.06, 2.78, 10.99], "O4": [11.25, 5.03, 8.77], "O22": [5.52, 8.17, -0.53], "O29": [0.49, 8.36, 0.02], "O36": [1.07, 5.84, 10.8], "O37": [1.75, 5.14, 2.81], "O46": [4.8, 9.09, 2.45], "O57": [2.65, 7.78, 10.07], "O58": [3.84, 5.87, 0.35], "O63": [9.73, 8.89, 9.84], "Te81": [2.43, 7.24, 0.64], "Te83": [6.27, 6.31, 10.68], "Te89": [11.4, 6.82, 9.87], "Te91": [3.33, 3.44, 9.83], "H103": [4.05, 5.62, 1.26]}}, {"charge": "−1", "unpaired_electrons": 0, "lowest_of_the_charges_tried_at_fermi_levels": "above 2.45 eV", "formation_energy_in_hse06_ev": 2.41, "formation_energy_in_r2scan_ev": 2.0, "correction_included_in_hse06_ev": 0.03, "bonds_of_the_added_H": "O at 0.99 Å", "shortest_new_or_shortened_unbridged_contacts_between_the_films_cations": ["Te76–Te86 at 3.06 Å"], "unpaired_electrons_tried_in_either_method": [0], "starts": {"HSE06": 1, "r²SCAN": 20}, "largest_force_ev_per_angstrom": 0.012, "relaxed_positions_of_atoms_that_moved_over_0.15_angstrom": {"O1": [2.24, 4.48, 8.63], "O3": [2.22, 2.74, 10.91], "O5": [1.39, 1.1, 5.87], "O8": [3.32, 2.04, 4.07], "O9": [0.3, 11.63, 7.75], "O10": [4.33, 11.83, 1.87], "O15": [9.27, 11.76, 6.71], "O18": [10.24, 1.94, 8.29], "O28": [6.42, 3.82, 8.35], "O33": [4.76, 1.97, 0.0], "O34": [2.96, 11.02, 8.39], "O49": [6.14, 3.53, 5.68], "O51": [7.57, 6.69, 9.47], "O53": [3.41, 1.85, 8.59], "O54": [6.03, 1.73, 3.74], "O55": [4.87, 6.33, 8.96], "O59": [2.75, -0.02, 11.07], "O62": [8.52, 2.19, 4.83], "O65": [7.09, 1.33, 0.94], "O66": [2.79, 7.59, 7.64], "Te69": [6.2, 5.08, 6.68], "Te75": [4.07, 8.0, 9.12], "Te76": [3.25, 1.56, 1.12], "Te86": [4.9, 3.19, 3.11], "Te91": [3.45, 3.52, 9.73], "Te95": [8.04, 3.34, 9.21], "Te100": [8.06, 3.19, 1.23], "H103": [5.64, 1.72, 0.36]}}]}